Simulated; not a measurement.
{"formula": "Cu2CdSiSe3S", "space_group": "Cm", "property": "point defect", "of": {"defect": "Cu vacancy"}, "method": {"name": "r²SCAN supercell at one k-point, searched from several starting structures in PBEsol, corrected for its size, and set against HSE06's band edges", "program": "VASP 6.6.1, with our DFT code for the band edges and the permittivity, and pydefect 0.10.1 for the correction"}, "notes": ["Charges from +1 to −1 were calculated, in a supercell of 48 atoms whose images lie 10.4 Å apart. There, at one mean-value k-point, away from Γ, VASP relaxed six defect structures with PBEsol, and then, with r²SCAN, the best at each charge that the defect held. A relaxation stops, often at its first step in the second functional, once it is predicted to gain under 4 meV more in the first or 8 meV in the second, and that gain is counted. One that runs out of steps may have up to 50 meV left. The size correction (after Kumagai and Oba) uses a static permittivity of 10.1 to 11.2 by axis.", "The remaining notes are on the crystal's structure and ground state.", "r²SCAN puts Cu's and Ag's filled d levels too high, so such a compound's gap is typically 0.6 to 1.1 eV too narrow, and can close."], "values": {"host_band_gap_eV": 1.67, "stable_charges": [0, -1], "transition_levels": [{"charges": "0/-1", "above_valence_band_eV": 0.08, "below_conduction_band_eV": 1.6, "kind": "shallow acceptor"}], "formation_energy_with_fermi_level_at_valence_band_top_eV": {"0": 0.95, "-1": 1.02}, "formation_energy_with_fermi_level_in_mid_gap_eV": 0.19, "growth_for_these_energies": {"favours_the_defect": "most", "chemical_potentials_from_elements_at_0_K_eV": {"Cu": -0.01}, "in_equilibrium_with": ["the phases into which the crystal would decompose, in its place", "solid CdSe from the Materials Project", "solid Cu₄Si from our own calculations", "solid Cd₄SiSe₆ from the Materials Project", "solid Cu₂CdSiSe₄ from the Materials Project"]}}, "structure": {"cell": {"a": 7.996, "b": 8.022, "c": 6.658, "beta": 126.3}, "sites": [["Cu", "4b", 0, 0.2357, 0], ["Cd", "2a", 0.4883, 0, 0.4791], ["Si", "2a", 0.9994, 0, 0.4806], ["Se", "2a", 0.6423, 0, 0.2172], ["Se", "4b", 0.1274, 0.2235, 0.7484], ["S", "2a", 0.0897, 0, 0.2321]], "relaxed_in": "r²SCAN", "starting_structure": "a calculated one from the Open Quantum Materials Database"}, "ground_state": {"method": "r²SCAN", "program": "our DFT code", "energy_above_hull_meV_per_atom": 7, "magnetic_order": "none"}, "notes_on_the_results": {"notes": ["Aligned by the mean electrostatic potential, HSE06's valence-band top lies 0.62 eV below r²SCAN's, and its conduction-band bottom 0.14 eV above r²SCAN's, whose gap is 0.92 eV with the supercell's settings. Unless it is said below, a deep level stays put while those edges move, so its depth changes by that edge's shift.", "The level (0/−1) is shallow: no deeper state of its hole was found by a search that began in PBEsol, and a hydrogen-like model with a calculated band mass of 0.66 free-electron masses binds it by roughly 0.078 eV.", "At a charge of −1, its nearest S (at first 2.27 Å away) moves by under 0.05 Å on average, and its 3 nearest Se (at first 2.43 Å away) move about 0.1 Å inwards.", "These energies put the crystal 7 meV per atom above its competing phases of other formulas, which is within the functional's error, so it is taken as level with them, which narrows the chemical potentials' range or fixes them.", "With the Fermi level less than 0.65 eV below the conduction-band bottom its energy is below zero, so it would form until it had pushed the Fermi level back."], "on_the_method": {"known_error": "This sort of defect wasn't checked systematically, but donors' levels deeper than 0.1 eV were 0.4 eV from measured ones on average, and anion vacancies' 0.6 eV; formation energies were 0.5 eV off for Schottky and Frenkel pairs, nearly all in halides, and a like calculation of neutral oxygen vacancies was 0.8 eV off."}}, "run_times": {"this_property": ["Our DFT code, r²SCAN single point (8 atoms, 60 k-points): 9 s on 4 vCPUs (AMD EPYC).", "Our DFT code, HSE06 single point with band energies (8 atoms, 100 k-points, bands at 2 k-points): 2.0 min on 16 vCPUs (Intel Xeon).", "Our DFT code, r²SCAN single point with band energies (8 atoms, 5×5×5 k-mesh, bands at 4 k-points): 28 s on 4 vCPUs (Intel Xeon).", "Our DFT code, r²SCAN DFPT Γ-point phonons, permittivity and Born charges with their ground state (8 atoms, 128 k-points, 432-point k-mesh for the density and further k-points of its own for the field's response): 2.2 min on 16 vCPUs (AMD EPYC).", "pydefect, finite-size charge corrections, 5 runs: 1 to 5 s each on 4 vCPUs, summing to 15 s.", "Its runs, timed or not, include those on the perfect crystal, and any on an element, but not those behind its hull of competing phases."]}}